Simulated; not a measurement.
{"formula": "Cu2MgSiSe4", "space_group": "I-42m", "property": "lattice thermal conductivity", "of": {"temperature_K": 600}, "method": {"name": "the phonons' Boltzmann equation with three-phonon, four-phonon and isotope scattering, and wave-like tunnelling between branches, on forces from r²SCAN", "program": "The DFT code, phono3py 4.13 and FourPhonon 1.3, with our own scripts for the force constants", "known_error": "In our test of r²SCAN near 300 K on 7 crystals with such strongly damped phonons, it was typically a factor of 1.4 from the measured value, and mostly too low."}, "notes": ["The crystal is taken as perfectly ordered, and any mixing of its elements on one kind of site, as in a solid solution, would usually lower the conductivity, and greatly if their masses differ widely.", "The conductivity is a mean over directions, for the perfect lattice as it is at 0 K, whether or not that survives to this temperature.", "The force constants were fitted to the forces in 140 randomly displaced supercells, with Born charges found by perturbation theory with r²SCAN.", "The strongest bonds set the cubic forces' share, which says little of a loosely held atom.", "The carriers' medians are weighted by the heat that each mode carries, and that of the free path needn't be the product of the other two. These medians follow whichever modes still carry the heat, so more scattering can raise them.", "Branches are counted from the lowest at each wavevector.", "The phonons' mesh has 1,210 wavevectors, and a listed mode's share of the heat is that of all its equivalent wavevectors together. The modes nearest Γ also stand for the longer waves that the mesh misses, so their shares, and those of the lowest frequencies, depend on the mesh. The four-phonon rates are sampled at random, so the lifetime and share of a mode that is scattered mostly that way can be far off.", "Tunnelling between branches is in the conductivity, and is left out of the shares of the heat and of the medians.", "The grains' walls are taken to scatter every phonon. The values by axis within one grain have the bulk crystal's tunnelling.", "Wavevectors q are in the reciprocal axes of the conventional cell.", "The remaining notes are on the crystal's structure and ground state.", "r²SCAN puts Cu's and Ag's filled d levels too high, so such a compound's gap is typically 0.6 to 1.1 eV too narrow, and can close."], "caution": "Some of these results are doubtful; see the notes after them.", "structure": {"cell": {"a": 5.681, "c": 10.869}, "sites": [["Cu", "4d", 0, 0.5, 0.25], ["Mg", "2a", 0, 0, 0], ["Si", "2b", 0, 0, 0.5], ["Se", "8i", 0.228, 0.228, 0.3718]], "relaxed_in": "r²SCAN", "starting_structure": "a calculated one from the Open Quantum Materials Database"}, "values": {"conductivity_W_per_m_K": 2.1, "conductivity_by_axis_W_per_m_K": {"a": 2.2, "b": 2.2, "c": 1.8}, "isotopically_pure_conductivity_W_per_m_K": 2.1, "conductivity_in_100_nm_grains_W_per_m_K": 1.3, "conductivity_by_axis_within_one_100_nm_grain_W_per_m_K": {"a": 1.4, "b": 1.4, "c": 1.1}, "frequency_below_which_heat_is_carried_in_100_nm_grains_cm-1": {"50%": 40, "90%": 114}, "percent_of_heat_by_the_lowest_three_branches_in_100_nm_grains": 76, "lattice_thermal_diffusivity_mm2_per_s": 1.1, "isochoric_heat_capacity_MJ_per_m3_K": 1.85, "heat_carriers": {"median_free_path_nm": 53, "median_speed_km_per_s": 2.3, "median_lifetime_ps": 19, "percent_of_heat_capacity_that_carries_half_the_heat": 0.33}, "frequency_below_which_heat_is_carried_cm-1": {"50%": 30, "90%": 83}, "percent_of_heat_by_frequency_cm-1": {"0 to 20": 25, "20 to 40": 42, "40 to 60": 17, "60 to 80": 5, "80 to 100": 3, "100 to 120": 3, "120 to 140": 2, "over 140": 3}, "percent_of_heat_by_branch": {"1": 36, "2": 31, "3": 19, "4": 1, "5": 2, "6": 2, "7 to 24": 10}, "modes_that_carry_the_most_heat": [{"branch": 1, "at": "q = (1/11, 0, 0)", "equivalent_wavevectors": 4, "frequency_cm-1": 14, "speed_km_per_s": 2.5, "lifetime_ps": 150, "percent_of_heat": 6.8}, {"branch": 2, "at": "q = (1/11, 0, 0)", "equivalent_wavevectors": 4, "frequency_cm-1": 15, "speed_km_per_s": 2.7, "lifetime_ps": 99, "percent_of_heat": 5.1}, {"branch": 1, "at": "q = (1/11, 0, 1/5)", "equivalent_wavevectors": 8, "frequency_cm-1": 15, "speed_km_per_s": 1.8, "lifetime_ps": 99, "percent_of_heat": 4.5}, {"branch": 3, "at": "q = (1/11, 0, 0)", "equivalent_wavevectors": 4, "frequency_cm-1": 23, "speed_km_per_s": 4.3, "lifetime_ps": 34, "percent_of_heat": 4.4}, {"branch": 3, "at": "q = (1/11, 0, 1/5)", "equivalent_wavevectors": 8, "frequency_cm-1": 38, "speed_km_per_s": 4.3, "lifetime_ps": 16, "percent_of_heat": 3.9}, {"branch": 2, "at": "q = (1/11, 0, 1/5)", "equivalent_wavevectors": 8, "frequency_cm-1": 23, "speed_km_per_s": 2.6, "lifetime_ps": 37, "percent_of_heat": 3.4}, {"branch": 1, "at": "q = (1/11, 1/11, 1/5)", "equivalent_wavevectors": 8, "frequency_cm-1": 20, "speed_km_per_s": 2.0, "lifetime_ps": 59, "percent_of_heat": 2.8}, {"branch": 3, "at": "q = (0, 0, 1/5)", "equivalent_wavevectors": 2, "frequency_cm-1": 26, "speed_km_per_s": 4.2, "lifetime_ps": 31, "percent_of_heat": 2.3}], "heat_capacity_weighted_anharmonic_linewidth_percent_of_frequency": 5.7, "that_linewidth_without_four_phonon_scattering_percent": 3.3, "cubic_forces_at_classical_thermal_displacements_percent_of_harmonic": 29, "four_phonon_percent_of_heat_carrying_phonons_scattering": 27, "tunnelling_percent_of_conductivity": 8}, "ground_state": {"method": "r²SCAN", "program": "dft", "energy_above_hull_meV_per_atom": 15, "magnetic_order": "none"}, "notes_on_the_results": {"notes": ["The conductivity would be 37% higher without four-phonon scattering, and 1% lower in the relaxation-time approximation.", "Our own correction for the longest sound waves, which phono3py's mesh samples poorly, gives 16% of the conductivity.", "Tunnelling isn't calculated again for the mean values without four-phonon scattering, with one isotope of each element and in grains, but is held at 0.17 W/(m K).", "By the fitted force constants, the lowest optical mode at Γ is 63 cm⁻¹, moving the atoms mostly perpendicular to c, with 56% of its kinetic energy on Se, 30% on Cu and 12% on Mg; and the lowest mode of the waves that double the cell, at q = (1/2, 1/2, 0), is 45 cm⁻¹, moving the atoms mostly perpendicular to c, with 55% of its kinetic energy on Cu and 45% on Se.", "At 600 K its phonons are strongly damped. Heat then also shifts their frequencies, which is left out, and can change the value by a third or more.", "A separate calculation of its harmonic spectrum, by frozen waves, found no imaginary mode at its own wavevectors."]}, "run_times": {"this_property": ["Drawing of randomly displaced supercells: 1 s on 4 vCPUs (AMD EPYC).", "r²SCAN single point, 54 runs: from 11 s (40 atoms, 9 k-points) to 23 s (40 atoms, 16 k-points) on 16 vCPUs (AMD EPYC), summing to 14 min.", "r²SCAN single point, 90 runs: from 16 s (24 atoms, 12 k-points) to 56 s (32 atoms, 12 k-points) on 4 vCPUs (AMD EPYC), summing to 51 min.", "r²SCAN DFPT permittivity and Born charges with their ground state (8 atoms, 147 k-points, further k-points of its own for the field's response): 19 s on 16 vCPUs (AMD EPYC).", "phono3py and FourPhonon, phonon Boltzmann transport with three-phonon scattering and randomly sampled four-phonon processes, after a fit of force constants to given forces (8 atoms, 1,210 three-phonon q-points): 2.6 min on 16 vCPUs (AMD EPYC).", "Together these used 8.0 vCPU-hours."]}}